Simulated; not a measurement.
{"step": "C2* → 2 C*", "face": "Mo(321)", "about": "Part of a network of reactions for the thermal atomic layer deposition of Mo on itself. The slab was cut from the crystal at rev-vdW-DF2's lattice (a = 3.149 Å), and is 8.2 Å thick, with its lowest 45% of atoms held. It has narrow (110) terraces, between close-packed steps. In rev-vdW-DF2's tests of this slab with Cl, CO and an adatom, a finer k-mesh than the energies' moved an energy of adsorption by up to 0.02 eV (0.9%), a wider cell (where the site was the same) by 0.010 eV (0.5%), and more held layers by 0.007 eV (0.4%), where the percentages are of those energies' mean size.", "method": "Plane-wave PAW DFT in our DFT code. rev-vdW-DF2 made the structures and vibrations, from starts that learned potentials proposed, and r²SCAN+rVV10, optB88-vdW and RPBE are single points on those structures. optB88-vdW is close kin to rev-vdW-DF2, so their agreement shows little, and RPBE has no dispersion, so it binds large fragments too weakly. A star marks what is adsorbed. Each fragment is alone in its cell on a clean face, where a film that grows is crowded and rough. Energies are electronic, with no zero-point energy unless they say so. The slab is Mo66, with its lowest 30 atoms held, in a cell of 1.11 nm² by 22.5 Å, with a dipole correction. Its k-mesh is 2×2 shifted for structures and 3×3 for energies, which are extrapolated from a Gaussian smearing of 0.2 eV. Each energy had a search for lower electronic states. rev-vdW-DF2's also tested for a magnet, and the other methods have spin only where it found one. Wavenumbers are with the slab held still, so by the reduced mass the stretch of a bond to one of its atoms is too low, by up to about half where that atom is much the lighter. Reactants and products are each at their lowest found, and apart, from runs that aren't among those timed here. Atoms count as bonded within 1.22 times the sum of their covalent radii plus 0.1 Å, and hollows of different stacking aren't told apart.", "search": "The learned potential PET-MAD began 18 scans and 40 guesses with the bonds half made, and refined the lowest, which it also tried at 24 other places. Another learned potential climbed from 32 copies of the lowest tops. DFT tried 2 of the lowest paths, and a lower one may exist. Moves between sites and conformers are taken to be faster than the step. One calculator jumped between all these structures, which is the likely cause of any warning on its trajectory's energy.", "known_errors": ["Against 15 barriers of small molecules on Ru, Rh, Ir and NiAl, derived from measurements (three are those of functionals that match molecular beams, one of them RPBE), the mean absolute error was 0.41 eV (46% of the mean size) in rev-vdW-DF2, 0.50 (55%) in r²SCAN+rVV10, 0.35 (39%) in optB88-vdW and 0.16 (18%) in RPBE. On average rev-vdW-DF2 put the 7 from the gas 0.56 eV (77%) too low, the 5 splittings on the surface 0.29 eV (31%) too low and the 3 recombinations 0.28 eV (22%) too high. In rev-vdW-DF2, 29 differences between them of over 0.2 eV (0.87 on average) were 58% off, and 86% had the right sign. So rev-vdW-DF2 missed our pass mark (0.2 eV and 25%, with differences under 50% off and 85% right in sign). RPBE met it. Trends between faces are barely tested. No measured case had a halogen, a precursor or a large ligand, or was on Mo or a silicide.", "No measured case had B, Si, P, a bare cluster or a C–C scission, and the error in an energy of formation grows with each atom.", "A random 162 steps were searched again on PET-MAD alone, about three times as hard and from another seed. In rev-vdW-DF2 its top was over 0.1 eV lower (about 14% of a typical barrier) in 24, and that much higher in 11. Only 10 of the lower ones were converged saddles that lead to the products, and those were at most 0.5 eV lower.", "As a test of the program alone, VASP made r²SCAN+rVV10 single points on the same structures for 1099 steps of smaller fragments without spin. Its barriers differed from our DFT code's by a mean 0.004 eV (0.6% of their mean size), and by at most 0.03."], "outcome": "The top is a saddle that was converged on DFT's forces, with a negative curvature along its mode. DFT relaxations from its two sides gave the structures before and after it. Those could stop at 0.05 eV/Å, so either may be a shelf and no true minimum.", "top_above_the_reactants_eV": {"rev-vdW-DF2": 1.63, "r²SCAN+rVV10": 1.74, "optB88-vdW": 1.66, "RPBE": 1.64, "range": "0.11 eV, 7% of their mean size (0.11 eV without RPBE)"}, "reaction_energy_eV": {"rev-vdW-DF2": 0.3, "r²SCAN+rVV10": 0.34, "optB88-vdW": 0.32, "RPBE": 0.36, "range": "0.06 eV, 18% of their mean size (0.04 eV without RPBE)", "signs": "agree"}, "rates": {"about": "By transition-state theory, at kT/h over the highest in free energy of the top and the two sides, with no tunnelling, diffusion or count of equivalent paths. Where two fragments meet, a constant is per site, and is to be multiplied by both coverages. The adsorbate's atoms vibrate harmonically on a rigid slab, with imaginary modes and those under 50 cm⁻¹ raised to that, which understates the entropy of what is loosely bound.", "°C": [200, 300, 400], "forward": {"rev-vdW-DF2_zero_point_change_to_the_top_eV": -0.07, "rev-vdW-DF2_prefactor_over_the_top_at_300_°C_per_s": "1.0e+13", "log10_rate_constant_per_s": {"rev-vdW-DF2": [-3.6, -0.7, 1.4], "r²SCAN+rVV10": [-4.8, -1.6, 0.6], "optB88-vdW": [-3.9, -0.9, 1.2], "RPBE": [-3.7, -0.7, 1.4], "range": [1.2, 0.9, 0.8], "range_without_RPBE": [1.2, 0.9, 0.8]}}, "backward": {"rev-vdW-DF2_zero_point_change_to_the_top_eV": -0.04, "rev-vdW-DF2_prefactor_over_the_top_at_300_°C_per_s": "1.4e+13", "log10_rate_constant_per_s": {"rev-vdW-DF2": [-0.6, 1.9, 3.6], "r²SCAN+rVV10": [-1.4, 1.1, 3.0], "optB88-vdW": [-0.8, 1.7, 3.5], "RPBE": [-0.1, 2.2, 3.9], "range": [1.3, 1.1, 0.9], "range_without_RPBE": [0.8, 0.8, 0.6]}}}, "in_rev-vdW-DF2": {"apart": {"C2*": "C to 4 Mo; C to 3 Mo", "C*": "C to 4 Mo"}, "along_the_path": {"before": {"eV_against_the_top_on_the_structures_mesh": -1.03, "parting_C1–C2_Å": 1.4, "bonded": "C to 3 Mo; C to 4 Mo"}, "top": {"eV_against_the_top_on_the_structures_mesh": 0.0, "parting_C1–C2_Å": 1.97, "bonded": "C to 5 Mo; C to 4 Mo"}, "after": {"eV_against_the_top_on_the_structures_mesh": -1.08, "parting_C1–C2_Å": 3.04, "bonded": "C to 4 Mo (×2)"}}, "at_the_top": {"bonds_to_the_slab_Å": {"C1–Mo(s)": [2.06, 2.17, 2.46, 2.54, 2.58], "C2–Mo(s)": [2.05, 2.07, 2.23, 2.26]}, "bader_charge_e": -1.93, "bader_charges_e": {"C1": -0.94, "C2": -0.99}, "work_function_eV": {"clean": 4.45, "with_it": 4.56}, "d_band_centre_of_the_bonded_atoms_when_clean_eV": -0.2, "largest_move_of_a_slab_atom_Å": 0.29, "wavenumbers_cm-1": "429i 217 255 457 513 591", "structure_Å": "C1 0.00 0.00 0.08; C2 -1.55 1.22 0.13; Mo(s) 1.10 -1.69 -1.46; Mo(s) -0.95 0.15 -1.74; Mo(s) -0.07 2.50 -0.57; Mo(s) 1.92 0.70 -0.65; Mo(s) -0.91 -2.29 0.00; Mo(s) -2.93 2.09 -1.42; Mo(s) -2.83 -0.39 0.10"}}, "run_times": ["a search for a fragment's poses with the learned potential PET-MAD (68 atoms): 81 s on 16 vCPUs (AMD EPYC).", "a search for a step's saddles with the learned potential PET-MAD (68 atoms): 229 s on 16 vCPUs (AMD EPYC).", "rev-vdW-DF2 search for a saddle and its ends in our DFT code, with the learned potential PET-MAD choosing the steps (68 atoms): 634 s on 16 vCPUs (AMD EPYC).", "rev-vdW-DF2 relaxation of a slab in our DFT code (66 atoms): 29 s on 16 vCPUs (AMD EPYC).", "rev-vdW-DF2 single point on a slab in our DFT code, with a search for lower electronic states, 3 runs (66 to 68 atoms): 15 to 287 s each on 16 vCPUs (AMD EPYC).", "r²SCAN+rVV10 single point on a slab in our DFT code, with a search for lower electronic states, 2 runs (66 to 68 atoms): 109 to 485 s each on 16 vCPUs (AMD EPYC, Intel Xeon).", "optB88-vdW single point on a slab in our DFT code, with a search for lower electronic states, 2 runs (66 to 68 atoms): 31 to 103 s each on 16 vCPUs (AMD EPYC, Intel Xeon).", "RPBE single point on a slab in our DFT code, with a search for lower electronic states, 2 runs (66 to 68 atoms): 29 to 144 s each on 16 vCPUs (AMD EPYC, Intel Xeon).", "searches for saddles and their ends with a learned potential, and not DFT (68 atoms): 19 s on one shared H100.", "rev-vdW-DF2 force constants of an adsorbate by finite differences in our DFT code (68 atoms): 333 s on 16 vCPUs (Intel Xeon)."]}